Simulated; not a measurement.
{"formula": "CaZnF5", "space_group": "C2/c", "property": "electric field gradients and quadrupole couplings", "method": {"name": "r²SCAN", "program": "dft", "known_error": "In our tests on 74 crystals, none a known magnet or with a U, 83 quadrupole couplings lay typically 10% from the measured ones, but small ones can be far off, and in four salts with nearly degenerate d orbitals Fe's Mössbauer splittings were mostly 1.6 to 3 times too large."}, "notes": ["The gradients are for atoms at rest. Vzz is the tensor's principal value of largest size. A coupling is the size of eQVzz/h, for the isotope's tabulated quadrupole moment Q (Stone, IAEA, INDC(NDS)-0833, 2021). A site's number counts its element's sites in the structure's order.", "The gradients are those of the magnetic state, whose order, uneven filling of the orbitals or slight distortion can give a site a gradient or an asymmetry that the structure's symmetry forbids. Where it makes a site's atoms differ, the largest is given. An NQR line leaves out the hyperfine field of that order, which would split it.", "The remaining notes are on the crystal's structure and ground state.", "Without a U, r²SCAN can turn an insulating oxide or halide with moments into a metal.", "r²SCAN can give a metal moments that are too large, or that the real one lacks, and can choose the wrong order."], "caution": "Some of these results are doubtful; see the notes after them.", "values": {"sites": {"Ca": {"Vzz_1e21_V_per_m2": -0.61, "asymmetry": 0.84, "isotope": "43Ca", "quadrupole_coupling_size_MHz": 0.603, "highest_NQR_line_MHz": 0.119}, "Zn": {"Vzz_1e21_V_per_m2": 5.32, "asymmetry": 0.64, "Vzz_axis": "towards a neighbouring F", "isotope": "67Zn", "quadrupole_coupling_size_MHz": 15.7, "highest_NQR_line_MHz": 4.41}, "F1": {"Vzz_1e21_V_per_m2": 12.6, "asymmetry": 0.46}, "F2": {"Vzz_1e21_V_per_m2": 11.9, "asymmetry": 0.4}, "F3": {"Vzz_1e21_V_per_m2": 18.6, "asymmetry": 0.01}}}, "structure": {"cell": {"a": 8.982, "b": 6.369, "c": 7.718, "beta": 115.49}, "sites": [["Ca", "4e", 0, 0.4502, 0.25], ["Zn", "4a", 0, 0, 0], ["F", "4e", 0, 0.08, 0.25], ["F", "8f", 0.0077, 0.3019, 0.9714], ["F", "8f", 0.2267, 0.0138, 0.6157]], "relaxed_in": "r²SCAN", "starting_structure": "a calculated one from the Alexandria database"}, "ground_state": {"method": "r²SCAN", "program": "dft", "energy_above_hull_meV_per_atom": 67, "magnetic_order": "ferromagnetic", "kind_of_order_is_decided_in_this_method": false}, "notes_on_the_results": {"notes": ["At Ca, F1, F2 and F3, a coarser mesh of k-points may change the gradient by up to a quarter, or by 0.04 × 10²¹ V/m² where it is small.", "Where the asymmetry is near 1, Vzz's sign and axis say little.", "The remaining notes are on the crystal's structure and ground state.", "The magnetic order is undecided, since the lowest states are too close to rank with confidence."]}, "run_times": {"this_property": ["r²SCAN single point with electric field gradients, 2 runs (14 atoms, spin-polarised): 44 s (432 k-points) and 86 s (945 k-points) on 16 vCPUs (AMD EPYC)."]}}